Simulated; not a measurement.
{"material": "amorphous Sn₆₄Ga₂₇Zn₉ oxide", "family": "amorphous oxide semiconductors", "design": {"base": "Sn", "second": "Zn", "second_percent": 9, "third": "Ga", "third_percent": 27, "fourth": null, "fourth_percent": 0}, "nominal_atomic_percent": {"Ga": 9.73, "O": 63.96, "Sn": 23.06, "Zn": 3.24}, "method": "One cell of this glass, which learned potentials quenched from the melt and DFT then relaxed. One cell's values scatter about the glass's. Springs kept the hot anions from pairing. So fast a quench leaves more disorder than a real glass has, and the composition may really crystallise or unmix. VASP then calculated the cells in r²SCAN+rVV10 at one k-point, without spin. A learned potential proposes how the ions follow a strain or a field, and directions in which it slides are pinned. That can leave one cell's modulus a fifth too high. The moduli are Voigt's averages, an upper bound. Neighbours are counted within 1.32 times the cation's usual distance to its three nearest anions, and their means are over the cations. The mean bond length averages each kind of bond's median. The formation energy is from the elements' crystals and molecules, with no correction. The electrons' responses are plain r²SCAN's. The spectrum is of independent electrons on a finer mesh, with the empty bands raised by HSE06's shift. Tauc's line is fitted where α is 30,000 to 200,000 per cm, and no gap is given where it ends well below the cells' lowest transitions. The index is at 633 nm, from ε∞ in a finite field, with that spectrum's dispersion.", "check_against_measurements": {"summary": "Against measurements on dense films and bulk glasses of oxides and oxynitrides, this method's mean error, and its root-mean-square error in a change, were: density 1% low and 5% (45 cases); Young's modulus 18% low and 21% (29 cases); index 1% high and 3% (34 cases); dielectric constant κ 3% low and 37% (76 cases); Tauc gap 13% low and 23% (31 cases, and 1 with no value). Over amorphous materials of all sorts, they were 1% high and 2% for 50 bond lengths, and 1% high and 13% for 53 coordination numbers. No formation energy or thermal conductivity was compared.", "properties": {"density": {"bar": "met", "least_change_taken_as_resolved": "12%"}, "Young's modulus": {"bar": "missed, with an error in a change of 21% (23% among films), against a bar of 11% and 64% for predicting no change", "least_change_taken_as_resolved": "26%"}, "refractive index": {"bar": "missed, with an error in a change of 4.1% among films, against a bar of 3.5% and 19% for predicting no change", "least_change_taken_as_resolved": "7%"}, "dielectric constant κ": {"bar": "missed, with an error in a change of 37% (45% among films), against a bar of 15% and 90% for predicting no change", "least_change_taken_as_resolved": "57%"}, "mean bond length": {"bar": "missed, with an error in a change of 2.7% among films, against a bar of 2% and 22% for predicting no change", "least_change_taken_as_resolved": "4%"}, "mean coordination number": {"bar": "missed, with an error in a change of 13% (15% among films), against a bar of 10% and 69% for predicting no change", "least_change_taken_as_resolved": "17%"}}}, "atoms_in_the_cell": {"Ga": 10, "O": 66, "Sn": 24, "Zn": 3}, "density_g_per_cm3": 6.275, "youngs_modulus_gpa": 127.976, "mean_coordination": 5.432, "mean_bond_length_angstrom": 2.031, "formation_energy_ev_per_atom": -1.796, "bulk_modulus_gpa": 116.122, "shear_modulus_gpa": 48.611, "failures": [], "structure_from_the_learned_potential": {"cubic_cell_side_angstrom": 10.833, "positions_angstrom": {"Ga": [[8.597, 9.279, 3.935], [8.162, 6.994, 8.191], [2.021, 5.762, 5.316], [5.638, 4.946, 9.717], [0.179, 4.833, 1.742], [0.25, 7.744, 3.193], [0.542, 10.368, 10.697], [7.457, 3.292, 4.204], [4.005, 7.884, 10.506], [0.197, 6.644, 7.421]], "O": [[7.535, 2.008, 7.03], [8.623, 2.645, 10.096], [4.322, 0.276, 4.202], [2.149, 10.192, 0.953], [5.16, 10.625, 7.037], [7.179, 4.376, 2.757], [4.092, 8.505, 3.169], [7.929, 7.371, 10.032], [10.062, 0.231, 9.409], [3.348, 4.724, 2.583], [6.197, 4.188, 5.335], [4.507, 9.603, 9.81], [6.087, 3.679, 8.456], [6.839, 0.356, 9.356], [5.021, 6.637, 9.195], [10.81, 8.565, 10.522], [4.572, 0.045, 1.582], [2.833, 2.208, 0.849], [0.931, 2.825, 9.606], [0.421, 5.21, 6.255], [3.775, 5.391, 6.012], [4.283, 4.568, 0.083], [7.868, 9.992, 5.634], [4.592, 2.244, 6.553], [2.053, 1.769, 6.906], [6.942, 6.099, 6.934], [1.856, 1.059, 3.345], [1.547, 4.969, 0.433], [5.624, 8.016, 0.642], [1.87, 7.129, 6.71], [1.323, 9.293, 3.515], [8.701, 4.066, 5.381], [9.65, 4.59, 0.487], [5.286, 6.204, 3.215], [8.618, 5.044, 8.449], [0.736, 3.213, 2.493], [4.195, 1.847, 9.426], [9.635, 7.709, 7.454], [2.57, 7.606, 9.262], [0.287, 5.834, 9.112], [9.785, 10.757, 4.125], [10.114, 8.191, 4.825], [10.399, 2.021, 4.903], [6.953, 9.865, 2.999], [1.62, 6.59, 3.757], [4.91, 2.665, 2.815], [1.795, 0.182, 9.416], [10.792, 6.766, 1.482], [10.393, 0.052, 6.741], [6.709, 7.821, 4.691], [1.978, 3.795, 4.795], [10.249, 0.573, 1.08], [7.205, 1.505, 4.36], [3.035, 4.615, 8.432], [7.722, 7.167, 2.099], [7.986, 9.7, 0.339], [2.786, 7.412, 0.957], [6.679, 4.684, 0.413], [2.289, 9.907, 6.045], [10.128, 2.797, 7.629], [10.172, 5.25, 3.447], [9.035, 2.702, 2.742], [7.13, 1.56, 1.2], [4.714, 7.703, 6.41], [7.016, 8.597, 8.055], [9.667, 8.819, 2.432]], "Sn": [[0.542, 1.284, 8.165], [1.214, 6.897, 10.614], [2.675, 3.613, 10.213], [0.478, 9.742, 5.341], [5.611, 6.126, 5.339], [5.987, 8.115, 2.635], [8.504, 0.709, 10.576], [7.502, 4.125, 7.045], [3.522, 0.598, 6.07], [5.756, 1.6, 8.119], [8.113, 3.407, 1.083], [3.51, 6.597, 7.779], [3.479, 0.426, 10.647], [5.234, 4.52, 1.936], [6.215, 9.076, 6.325], [10.69, 3.931, 4.907], [8.798, 0.974, 5.788], [9.088, 7.979, 0.722], [5.974, 0.858, 2.818], [6.518, 9.126, 9.911], [2.71, 2.872, 2.878], [3.002, 10.171, 2.831], [10.102, 3.992, 9.314], [10.593, 1.398, 2.868]], "Zn": [[8.451, 5.863, 3.169], [3.201, 6.74, 2.705], [3.091, 3.489, 6.797]]}}, "structure_relaxed_by_dft": {"cubic_cell_side_angstrom": 10.829, "positions_angstrom": {"Ga": [[8.596, 9.272, 3.931], [8.153, 6.993, 8.186], [2.019, 5.766, 5.306], [5.645, 4.962, 9.705], [0.183, 4.817, 1.748], [0.252, 7.749, 3.175], [0.535, 10.362, 10.69], [7.459, 3.28, 4.196], [3.992, 7.89, 10.502], [0.194, 6.657, 7.423]], "O": [[7.535, 2.003, 7.03], [8.622, 2.645, 10.086], [4.323, 0.276, 4.199], [2.142, 10.194, 0.961], [5.151, 10.62, 7.037], [7.176, 4.376, 2.754], [4.099, 8.501, 3.168], [7.916, 7.343, 10.034], [10.05, 0.232, 9.394], [3.347, 4.716, 2.585], [6.187, 4.185, 5.325], [4.496, 9.612, 9.807], [6.081, 3.676, 8.449], [6.834, 0.357, 9.346], [5.02, 6.657, 9.185], [10.8, 8.559, 10.518], [4.577, 0.042, 1.574], [2.848, 2.216, 0.85], [0.929, 2.827, 9.607], [0.438, 5.204, 6.283], [3.772, 5.394, 6.007], [4.284, 4.589, 0.085], [7.865, 9.981, 5.64], [4.595, 2.248, 6.54], [2.056, 1.771, 6.904], [6.916, 6.094, 6.941], [1.862, 1.05, 3.358], [1.553, 4.971, 0.433], [5.618, 8.018, 0.644], [1.862, 7.159, 6.693], [1.335, 9.284, 3.534], [8.69, 4.087, 5.379], [9.645, 4.589, 0.488], [5.287, 6.196, 3.209], [8.619, 5.04, 8.43], [0.745, 3.183, 2.463], [4.199, 1.858, 9.423], [9.627, 7.733, 7.452], [2.554, 7.599, 9.252], [0.275, 5.835, 9.116], [9.797, 10.745, 4.131], [10.107, 8.163, 4.819], [10.381, 2.022, 4.905], [6.95, 9.858, 2.995], [1.619, 6.581, 3.742], [4.913, 2.66, 2.81], [1.802, 0.183, 9.408], [10.777, 6.755, 1.485], [10.4, 0.046, 6.744], [6.714, 7.806, 4.687], [1.974, 3.786, 4.79], [10.239, 0.585, 1.076], [7.208, 1.489, 4.359], [3.037, 4.627, 8.425], [7.728, 7.154, 2.105], [7.982, 9.69, 0.326], [2.767, 7.426, 0.964], [6.685, 4.68, 0.405], [2.303, 9.893, 6.061], [10.133, 2.802, 7.609], [10.181, 5.224, 3.459], [9.028, 2.694, 2.737], [7.126, 1.561, 1.196], [4.705, 7.708, 6.401], [6.998, 8.593, 8.053], [9.662, 8.833, 2.416]], "Sn": [[0.547, 1.284, 8.163], [1.204, 6.894, 10.614], [2.68, 3.621, 10.206], [0.485, 9.698, 5.366], [5.608, 6.122, 5.332], [5.993, 8.103, 2.632], [8.495, 0.709, 10.567], [7.49, 4.122, 7.036], [3.521, 0.602, 6.06], [5.753, 1.6, 8.109], [8.111, 3.406, 1.08], [3.504, 6.612, 7.768], [3.475, 0.437, 10.647], [5.233, 4.514, 1.933], [6.209, 9.074, 6.317], [10.681, 3.927, 4.947], [8.8, 0.96, 5.796], [9.076, 7.965, 0.72], [5.975, 0.852, 2.816], [6.506, 9.121, 9.905], [2.71, 2.865, 2.887], [3.006, 10.161, 2.831], [10.096, 3.989, 9.307], [10.588, 1.391, 2.874]], "Zn": [[8.457, 5.856, 3.196], [3.203, 6.736, 2.7], [3.095, 3.496, 6.788]]}}, "run_times": ["melt and quench on the learned potential PET-MAD-S 1.6, 6 runs (100 to 103 atoms): 2,400 to 3,637 s each on 16 vCPUs (AMD EPYC, Intel Xeon).", "r²SCAN+rVV10 relaxation in VASP, 6 runs (100 to 103 atoms): 742 to 3,952 s each on 16 vCPUs (AMD EPYC, Intel Xeon).", "r²SCAN response to a field in VASP, 4 runs (100 to 102 atoms): 1,309 to 3,061 s each on 16 vCPUs (AMD EPYC, Intel Xeon).", "r²SCAN+rVV10 force constants in VASP, 4 runs (100 to 102 atoms): 1,531 to 2,605 s each on 16 vCPUs (AMD EPYC, Intel Xeon).", "r²SCAN+rVV10 elastic constants in VASP, 6 runs (100 to 103 atoms): 2,531 to 3,280 s each on 16 vCPUs (AMD EPYC, Intel Xeon).", "HSE06 levels in VASP, 4 runs (100 to 102 atoms): 241 to 312 s each on 16 vCPUs (AMD EPYC, Intel Xeon).", "r²SCAN optical spectrum in VASP, 4 runs (100 to 102 atoms): 1,278 to 2,707 s each on 16 vCPUs (AMD EPYC, Intel Xeon)."]}